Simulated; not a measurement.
{"material": "amorphous Hf₀.₈Ti₀.₂O₁.₇₁N₀.₁₉ on GaN", "family": "amorphous insulators on GaN and silicon carbide", "design": {"channel": "GaN", "host": "Hf", "guest": "Ti", "share": 0.2, "nitrogen": 0.1}, "what": "one cell of amorphous Hf₀.₈Ti₀.₂O₁.₇₁N₀.₁₉", "formula": "Hf28Ti7N6O61", "method": "Quenched from the melt with the learned potential PET-MAD, which also gave the vibrations, and relaxed with its cell in r²SCAN (our DFT code). The gap with vibrations is from one snapshot, so its difference from the gap at rest is noisy. A gap is at Γ. It passes over one filled level for every 20 anions, and up to as many empty ones that are spread over fewer than ten atoms. The optical permittivity is from r²SCAN in VASP.", "check_against_measurements": {"summary": "Barriers for holes were compared with 18 photoemission values from three groups, mostly of simple oxides on GaN. A change of insulator within one group's values was 0.63 eV off, against 1.03 eV for predicting no change, but among the metal oxides alone it was hardly better than predicting no change. Barriers for electrons failed the same check (1.6 eV off, no better than no change), and oxynitrides, the interface's own dipole and the other properties are unchecked.", "properties": {"barrier for holes": {"bar": "missed, with an error in a change of 0.63 eV, where 0.5 was allowed and predicting no change gives 1.03", "least_change_taken_as_resolved": "0.65 eV"}}, "failed": {"barrier for electrons": "an error in a change of 1.63 eV, against a bar of 0.50 and 1.60 for predicting no change"}}, "known_limit": "Against 12 measured cases on GaN and SiC, ten of this method's conduction edges were within about 0.8 eV, as often high as low. MgO's was about 3 eV too low, and that of an oxide of Al and Ti 1.5 eV too high. So a change in the barrier for electrons between insulators was no better than predicting none.", "caveats": ["By our own rule, a cell is partly crystallised if its cations' strongest Bragg peak is over half a perfect crystal's. Glassy ones have 0.15 to 0.4 of it, and some lie between.", "The hybrid's gaps of these glasses can miss those of real films by about 2 eV either way. Silica's is 9.9 eV against a measured 8.9 (Afanas'ev and Stesmans, 2000), and MgO's barriers on GaN are 2.3 eV for holes and 0.1 for electrons, against a measured 1.2 and 2.8 (Supardan and colleagues, 2019)."], "quench_ps": 13.8, "partly_crystallised": false, "density_g_cm3": 8.305, "optical_permittivity_zz": 4.747, "gap_ev": {"r2scan": 3.145, "hse06": 4.293, "dielectric_dependent_pbe0": 4.561, "dielectric_dependent_pbe0_with_vibrations": 4.252}, "cations": {"Hf": {"anions_around": 6.357, "median_bond_angstrom": 2.111}, "Ti": {"anions_around": 5.571, "median_bond_angstrom": 1.944}}, "largest_force_left_ev_angstrom": 0.021, "structure_from_learned_potential": {"lattice_angstrom": [[10.893, 0.0, 0.0], [0.0, 10.893, 0.0], [0.0, 0.0, 10.893]], "sites_fractional": [["Hf", 0.0385, 0.405, 0.1769], ["Hf", 0.5572, 0.6155, 0.7483], ["O", 0.378, 0.222, 0.2678], ["O", 0.6296, 0.1355, 0.5415], ["Hf", 0.8014, 0.5065, 0.6065], ["O", 0.8712, 0.8484, 0.0169], ["O", 0.5891, 0.0045, 0.354], ["Hf", 0.8303, 0.4889, 0.0074], ["O", 0.8527, 0.1331, 0.2566], ["O", 0.6277, 0.7655, 0.8457], ["Hf", 0.005, 0.0725, 0.3506], ["N", 0.8606, 0.4455, 0.2255], ["O", 0.4518, 0.295, 0.5329], ["Ti", 0.637, 0.9174, 0.761], ["Ti", 0.0131, 0.692, 0.8191], ["Hf", 0.5655, 0.081, 0.9734], ["Ti", 0.5322, 0.8998, 0.2434], ["O", 0.5091, 0.0004, 0.8109], ["O", 0.2948, 0.8932, 0.6039], ["O", 0.0579, 0.2506, 0.2841], ["Hf", 0.4374, 0.4803, 0.5189], ["O", 0.3371, 0.0985, 0.4659], ["O", 0.7146, 0.6688, 0.6516], ["O", 0.2987, 0.5281, 0.6433], ["O", 0.7568, 0.5821, 0.4377], ["O", 0.6233, 0.2907, 0.3308], ["O", 0.9647, 0.1713, 0.7823], ["N", 0.4382, 0.5273, 0.3435], ["Hf", 0.9915, 0.819, 0.5705], ["O", 0.4992, 0.7557, 0.0604], ["Hf", 0.7526, 0.2842, 0.2139], ["Hf", 0.1024, 0.5311, 0.5776], ["N", 0.065, 0.5941, 0.2355], ["Hf", 0.3184, 0.7384, 0.9852], ["Hf", 0.5057, 0.1697, 0.3994], ["O", 0.1841, 0.8222, 0.1161], ["O", 0.3048, 0.9171, 0.9472], ["O", 0.7981, 0.3161, 0.6432], ["N", 0.1313, 0.7092, 0.6803], ["Hf", 0.5101, 0.5981, 0.1874], ["Hf", 0.2126, 0.9466, 0.7795], ["O", 0.7823, 0.0088, 0.6968], ["O", 0.2004, 0.1151, 0.8186], ["O", 0.9742, 0.9384, 0.2162], ["Hf", 0.2693, 0.9873, 0.1344], ["O", 0.4398, 0.4838, 0.8385], ["O", 0.4618, 0.2283, 0.9927], ["O", 0.6778, 0.9031, 0.1462], ["O", 0.2093, 0.1515, 0.071], ["O", 0.9435, 0.5602, 0.7251], ["Hf", 0.2495, 0.4753, 0.8207], ["O", 0.4651, 0.4423, 0.088], ["Hf", 0.334, 0.2992, 0.1009], ["Hf", 0.9808, 0.2519, 0.6173], ["O", 0.6108, 0.8918, 0.5921], ["O", 0.8869, 0.1072, 0.501], ["Hf", 0.0824, 0.2164, 0.9261], ["O", 0.6115, 0.2369, 0.8285], ["O", 0.7242, 0.98, 0.9125], ["Hf", 0.2504, 0.5733, 0.3067], ["O", 0.4571, 0.0071, 0.1139], ["O", 0.6928, 0.5086, 0.8647], ["O", 0.3802, 0.7186, 0.7924], ["O", 0.4842, 0.6712, 0.5742], ["O", 0.2123, 0.4299, 0.4477], ["O", 0.5715, 0.7475, 0.3143], ["O", 0.6953, 0.142, 0.0908], ["Hf", 0.5649, 0.3834, 0.9373], ["Ti", 0.2632, 0.9555, 0.4314], ["Hf", 0.2208, 0.2553, 0.3766], ["O", 0.1073, 0.1816, 0.5028], ["O", 0.8171, 0.8554, 0.4833], ["O", 0.8592, 0.7218, 0.2387], ["O", 0.6874, 0.6078, 0.0949], ["O", 0.9851, 0.6517, 0.4824], ["N", 0.9772, 0.364, 0.006], ["O", 0.8993, 0.7986, 0.7474], ["O", 0.3295, 0.6385, 0.1507], ["O", 0.1883, 0.0573, 0.2965], ["O", 0.943, 0.6391, 0.9817], ["Hf", 0.6568, 0.7377, 0.4885], ["Hf", 0.0057, 0.7617, 0.1284], ["Hf", 0.8352, 0.014, 0.108], ["Ti", 0.3022, 0.7209, 0.6245], ["O", 0.2333, 0.347, 0.9466], ["O", 0.2278, 0.4001, 0.2167], ["O", 0.0485, 0.9661, 0.6824], ["O", 0.9606, 0.4185, 0.5217], ["N", 0.5997, 0.4636, 0.6268], ["O", 0.0772, 0.8573, 0.8849], ["Hf", 0.6943, 0.7712, 0.0188], ["Hf", 0.6193, 0.2805, 0.654], ["O", 0.1869, 0.6168, 0.9151], ["O", 0.2442, 0.6755, 0.4643], ["Hf", 0.9266, 0.9756, 0.8292], ["O", 0.9663, 0.0767, 0.9908], ["Ti", 0.9023, 0.593, 0.3244], ["Ti", 0.749, 0.011, 0.5351], ["O", 0.7009, 0.3649, 0.0562], ["O", 0.0882, 0.9172, 0.446], ["O", 0.3564, 0.8974, 0.2998], ["O", 0.1178, 0.3841, 0.7123]]}, "structure_after_r2scan": {"lattice_angstrom": [[10.577, -0.091, -0.34], [-0.091, 11.117, -0.136], [-0.34, -0.136, 10.884]], "sites_fractional": [["Hf", 0.0372, 0.3966, 0.1955], ["Hf", 0.5844, 0.597, 0.749], ["O", 0.3674, 0.2284, 0.2757], ["O", 0.6194, 0.1265, 0.5412], ["Hf", 0.8036, 0.5, 0.5865], ["O", 0.8703, 0.8572, 0.0046], ["O", 0.618, 0.9796, 0.3736], ["Hf", 0.8358, 0.4874, 0.0078], ["O", 0.8697, 0.1561, 0.2363], ["O", 0.624, 0.7641, 0.8396], ["Hf", 0.0036, 0.0792, 0.3543], ["N", 0.8491, 0.4486, 0.2187], ["O", 0.4318, 0.3018, 0.5097], ["Ti", 0.6172, 0.9214, 0.7701], ["Ti", 0.0209, 0.6799, 0.8112], ["Hf", 0.5177, 0.0563, 0.9945], ["Ti", 0.5475, 0.8851, 0.2471], ["O", 0.4726, 0.9995, 0.8034], ["O", 0.3017, 0.8879, 0.6014], ["O", 0.0804, 0.2546, 0.3017], ["Hf", 0.423, 0.4907, 0.5056], ["O", 0.3592, 0.0872, 0.4741], ["O", 0.7319, 0.6599, 0.6518], ["O", 0.302, 0.5326, 0.652], ["O", 0.7474, 0.5845, 0.4268], ["O", 0.6281, 0.2703, 0.3357], ["O", 0.9748, 0.171, 0.7733], ["N", 0.4403, 0.5387, 0.3329], ["Hf", 0.0006, 0.8137, 0.5665], ["O", 0.5012, 0.7792, 0.0755], ["Hf", 0.741, 0.2816, 0.2045], ["Hf", 0.1087, 0.5315, 0.5608], ["N", 0.0533, 0.6033, 0.2367], ["Hf", 0.2925, 0.7606, 0.9848], ["Hf", 0.5129, 0.1375, 0.3738], ["O", 0.1765, 0.8376, 0.1209], ["O", 0.3415, 0.9485, 0.9854], ["O", 0.7945, 0.316, 0.6319], ["N", 0.1307, 0.6997, 0.6695], ["Hf", 0.5089, 0.6013, 0.1764], ["Hf", 0.2573, 0.9546, 0.7853], ["O", 0.7794, 0.0012, 0.7181], ["O", 0.2065, 0.1098, 0.8382], ["O", 0.9624, 0.9458, 0.2173], ["Hf", 0.2644, 0.0006, 0.1558], ["O", 0.4454, 0.5043, 0.8492], ["O", 0.4582, 0.2217, 0.9973], ["O", 0.6899, 0.9045, 0.1597], ["O", 0.2036, 0.1569, 0.0825], ["O", 0.9493, 0.552, 0.7206], ["Hf", 0.2509, 0.4729, 0.8207], ["O", 0.4746, 0.4341, 0.0937], ["Hf", 0.3347, 0.3063, 0.111], ["Hf", 0.9812, 0.2574, 0.6161], ["O", 0.6036, 0.8856, 0.6021], ["O", 0.8788, 0.0972, 0.4988], ["Hf", 0.0853, 0.2176, 0.9315], ["O", 0.5643, 0.2554, 0.7942], ["O", 0.6784, 0.9728, 0.9355], ["Hf", 0.2497, 0.5869, 0.2902], ["O", 0.4607, 0.0337, 0.1798], ["O", 0.7031, 0.4917, 0.854], ["O", 0.3523, 0.7653, 0.8042], ["O", 0.4839, 0.6718, 0.5878], ["O", 0.223, 0.4318, 0.4391], ["O", 0.5785, 0.7393, 0.3153], ["O", 0.6729, 0.1346, 0.0976], ["Hf", 0.5564, 0.3735, 0.9311], ["Ti", 0.2672, 0.9467, 0.4379], ["Hf", 0.2464, 0.2449, 0.4174], ["O", 0.1106, 0.1734, 0.5169], ["O", 0.813, 0.8495, 0.498], ["O", 0.8377, 0.7212, 0.2158], ["O", 0.672, 0.6033, 0.068], ["O", 0.978, 0.6481, 0.4751], ["N", 0.9847, 0.3635, 0.017], ["O", 0.9193, 0.8002, 0.7457], ["O", 0.3264, 0.6469, 0.1341], ["O", 0.1901, 0.0586, 0.3136], ["O", 0.9403, 0.6448, 0.977], ["Hf", 0.6531, 0.7336, 0.4984], ["Hf", 0.9938, 0.7675, 0.1303], ["Hf", 0.8291, 0.0233, 0.0951], ["Ti", 0.3057, 0.7226, 0.6342], ["O", 0.242, 0.3437, 0.9401], ["O", 0.2258, 0.4279, 0.189], ["O", 0.0759, 0.9597, 0.6816], ["O", 0.959, 0.4147, 0.5071], ["N", 0.5984, 0.4662, 0.6069], ["O", 0.1302, 0.85, 0.884], ["Hf", 0.6919, 0.775, 0.0211], ["Hf", 0.6037, 0.2856, 0.6298], ["O", 0.1827, 0.6135, 0.9064], ["O", 0.2473, 0.6613, 0.4651], ["Hf", 0.9575, 0.9744, 0.8155], ["O", 0.9647, 0.0757, 0.9802], ["Ti", 0.8871, 0.5976, 0.3106], ["Ti", 0.7408, 0.004, 0.5439], ["O", 0.7106, 0.3488, 0.0343], ["O", 0.0864, 0.9123, 0.4413], ["O", 0.3554, 0.885, 0.314], ["O", 0.1215, 0.3816, 0.6984]]}, "run_times": ["r²SCAN and HSE06 on the channel's crystal in our DFT code (4 atoms): 11 s on 16 vCPUs (Intel Xeon).", "melt, quench and vibrations of the glass with PET-MAD, 6 runs (102 atoms): 1,681 to 1,885 s each on 4 vCPUs (AMD EPYC).", "r²SCAN relaxation of the glass in our DFT code, 6 runs (102 atoms): 253 to 744 s each on 16 vCPUs (AMD EPYC, Intel Xeon).", "levels of the glass in our DFT code, once with HSE06 and twice with dielectric-dependent PBE0, 6 runs (102 atoms): 489 to 1,122 s each on 16 vCPUs (AMD EPYC, Intel Xeon).", "melt and quench of the insulator on the channel with PET-MAD, 10 runs (281 atoms): 656 to 2,277 s each on 16 vCPUs (AMD EPYC, Intel Xeon).", "r²SCAN relaxation of the stack in our DFT code, 10 runs (371 atoms): 408 to 993 s each on 16 vCPUs (AMD EPYC, Intel Xeon)."]}